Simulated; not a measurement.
{"formula": "SrIr6Si4", "space_group": "P-6m2", "property": "orbital make-up of the electronic states", "method": {"name": "r²SCAN, with Löwdin's projections of the states", "program": "our DFT code", "known_error": "In our tests on 61 crystals, our DFT code and VASP agreed within 0.05 eV on a centre and 1 point on a share nine times in ten, but another choice of orbitals often changes a share by 10 to 60% of itself, and typically moves a centre by 0.1 eV, or by 0.3 for an early metal's d and 0.7 for a metal's p."}, "notes": ["Our DFT code projects the states on free atoms' orbitals, made orthogonal by Löwdin's method, and our own script averages over energy, so counts and shares are approximate.", "A shell's centre is the mean energy of the middle 80% of its filled states, over all its element's atoms, and its marks are the means around their 10% and 90% points. Its count includes its share of the bonds, so a formally empty shell has one too.", "Energies are from the Fermi level, and states are counted down to −12 eV, or −17 for Si 3p. A shell may have gaps between its marks, so its centre is a mean and needn't be a level. Weight in a distant band can pull a mark far out, and the centre too.", "Densities of states are of both spins, and are converged to about 5%, except beside narrow peaks and in dips. Those at the Fermi level are averaged over about 0.1 eV, so beside a steep edge they take in its tail.", "The rest of the states lies in shells that aren't named, such as most elements' outer s, or in no orbital, as between the atoms. Most metals' empty p shells aren't projected on, so their neighbours' counts and shares take in part of that weight.", "The empty d shell of Sr is projected on for the shares, and not for the counts.", "The d shell of Sr is wide enough to take in part of the neighbours' states, so its weight at the Fermi level can be too high.", "These states are calculated without spin–orbit coupling, which would split Ir 5d."], "structure": {"cell": {"a": 7.031, "c": 3.838}, "sites": [["Sr", "1a", 0, 0, 0], ["Ir", "3j", 0.5328, 0.4672, 0], ["Ir", "3k", 0.2007, 0.7993, 0.5], ["Si", "1c", "1/3", "2/3", 0], ["Si", "3k", 0.8013, 0.1987, 0.5]], "relaxed_in": "r²SCAN", "starting_structure": "a calculated one from the Alexandria database"}, "values": {"filled_shells": {"Ir 5d": {"electrons_per_atom": 8.1, "centre_eV": -3.35, "lower_mark_eV": -6.3, "upper_mark_eV": -1.2}, "Si 3p": {"electrons_per_atom": 2.8, "centre_eV": -4.82, "lower_mark_eV": -8.2, "upper_mark_eV": -1.6}}, "states_at_the_fermi_level_per_eV_per_atom": 0.28, "mean_states_per_eV_per_atom_in_ranges_from_the_fermi_level": {"−1.5 to 0 eV": 0.6, "−0.3 to 0 eV": 0.29, "0 to 0.3 eV": 0.31, "0 to 1.5 eV": 0.33}, "shares_at_the_fermi_level_percent": {"Ir 5d": 66, "Si 3p": 16, "Sr 4d": 7, "the rest": 12}, "states_at_the_fermi_level_per_eV_per_atom_of_its_element": {"Sr 4d": 0.21, "Ir 5d": 0.33, "Si 3p": 0.12}}, "ground_state": {"method": "r²SCAN", "program": "our DFT code", "energy_above_hull_meV_per_atom": 2, "magnetic_order": "none"}, "notes_on_the_results": {"notes": ["Within 1.5 eV of the Fermi level the density of states, per eV and atom and averaged over about 0.1 eV, is highest (1.17) at the lower end of that range. Within 1.5 eV of the Fermi level it is lowest (0.26) at +1.40 eV."]}, "run_times": {"this_property": ["Our DFT code, r²SCAN single point with density of states, 2 runs (11 atoms, 324 k-points, 2,057-point k-mesh for the density of states): 21 to 23 s each on 16 vCPUs (AMD EPYC).", "Of these, the runs added for the analysis of the shells (methods run: r²SCAN) used 5.6 vCPU-minutes.", "Of these, the runs added for the analysis of the Fermi level (methods run: r²SCAN) used 6.1 vCPU-minutes.", "A calculation may also rest on runs that weren't added for it."]}}